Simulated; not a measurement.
{"formula": "Cu2HfTeSeS", "space_group": "C2/m", "property": "spin–orbit splittings at the band edges", "method": {"name": "r²SCAN with spin–orbit coupling", "program": "dft", "known_error": "In our tests on 11 semiconductors with no atom heavier than tellurium, r²SCAN's split-off energies were typically 5% under the measured ones (in Carrier and Wei, arXiv:cond-mat/0403409), while its gaps are usually too narrow, and its spin splittings have had only one test against measurement (Sakano et al., arXiv:1205.3005)."}, "notes": ["The bands, and so the gap, were made self-consistent with spin–orbit coupling, with no atom moved.", "The crystal has an inversion, which with time reversal keeps every level twofold, so no band's spins are split.", "Coordinates of k are in the reciprocal axes of the conventional cell.", "The remaining notes are on the crystal's structure and ground state.", "r²SCAN puts Cu's and Ag's filled d levels too high, so such a compound's gap is typically 0.6 to 1.1 eV too narrow, and can close."], "values": {"r²SCAN_gap_without_the_coupling_eV": 0.52, "r²SCAN_gap_with_the_coupling_eV": 0.47, "valence_top_at": "Γ", "conduction_bottom_at": "zone-boundary point k = (0, 0, 0.5)", "valence_spin_splitting_meV": 0, "valence_spin_splitting_coefficient_α_eV_Å": 0, "conduction_spin_splitting_meV": 0, "conduction_spin_splitting_coefficient_α_eV_Å": 0}, "structure": {"cell": {"a": 19.319, "b": 3.925, "c": 7.222, "beta": 99.31}, "sites": [["Cu", "4i", 0.0424, 0, 0.163], ["Cu", "4i", 0.2896, 0, 0.5751], ["Hf", "4i", 0.3616, 0, 0.9511], ["Te", "4i", 0.2512, 0, 0.2176], ["Se", "4i", 0.4174, 0, 0.6542], ["S", "4i", 0.0811, 0, 0.8711]], "relaxed_in": "r²SCAN", "starting_structure": "a calculated one from the Open Quantum Materials Database"}, "ground_state": {"method": "r²SCAN", "program": "dft", "energy_above_hull_meV_per_atom": 60, "magnetic_order": "none"}, "notes_on_the_results": {"notes": ["Without the coupling, neither edge is a threefold level that lies clear of the other bands, so no split-off energy is given."]}, "run_times": {"this_property": ["r²SCAN+SOC single point with band energies (12 atoms, 60 k-points, with a search for the band edges over many further k-points): 19 s on 16 vCPUs (AMD EPYC)."]}}